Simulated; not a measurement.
{"material": "amorphous SiO₂/largely crystalline HfO₂ with an oxide layer of 50% Dy and 50% Gd", "family": "dipole layers between amorphous silica and largely crystalline hafnia", "design": {"dopant": "Dy", "codopant": "Gd", "share": 50}, "added_cations_1e14_per_cm2": {"Dy": 3.63, "Gd": 3.63}, "method": "Learned potentials made this structure. NEP89 quenched the two films, and PET-MAD relaxed them, and then, with every mass set to 25 u, melted the middle of the stack at 5000 K, held it at 3200 K for 4.5 ps, cooled it to 1400 K in 9 ps and then to 100 K, and relaxed it. r²SCAN in VASP at 420 eV (PAW, Γ point, dipole correction) then relaxed it for up to 12 steps, towards 0.12 eV/Å. Atoms tagged 0 stayed where the potentials put them, and those tagged 2 moved as one body. A threshold shift is the vacuum step of a blank, which is the same stack with a layer of HfO₂, less this stack's. The learned potential is poor for open 4f shells, so it melted Y in place of Dy, and only the DFT relaxation tells the two apart. There Dy is trivalent, with its 4f electrons held in the core, so their levels are left out of the gap. The learned potential is poor for open 4f shells, so it melted Y in place of Gd, and only the DFT relaxation tells the two apart. There Gd is trivalent, with its 4f electrons held in the core, so their levels are left out of the gap. Our DFT code has no PAW file of Eu, Gd or Yb with 4f in the core, so VASP calculated these cells. The undoped ones are our DFT code's.", "check_against_measurements": "This method missed its check: for six elements, differences between mean shifts were 0.32 V off, where 0.25 was allowed and predicting no change gives 0.44. That supports a large change's direction, and not its size. The other quantities are unchecked. Measured with Dy alone, in other stacks: about −0.25 V from a 1 nm cap, of which an unknown share reached the interface (Van Elshocht et al., Journal of Vacuum Science and Technology B 27, 209, 2009). Measured with Gd alone, in other stacks: about −0.35 V from a cap of unknown dose, though +0.11 V without the gate's silicon overlayer (Caraveo-Frescas et al., Applied Physics Letters, 2012).", "limits": "There is no silicon channel, gate metal or fixed charge, and the layer was put at the interface by hand. The potentials have no explicit long-range electrostatics. PET-MAD's energies favour large dipoles more than r²SCAN's do, so it probably exaggerates differences between layers. The slab's free faces can set its gap. The melt's height is fixed by an assumed volume for each oxide, which the added thickness mostly repeats.", "note": "This is one small glass. Its step scatters from glass to glass by 0.6 to 1.2 V, depending on the layer, so only the mean of many is a prediction. A state's shares are of its weight inside VASP's PAW spheres, and another division would give other shares.", "caution": "Some of these results are doubtful; see the notes after them.", "zero_of_the_shifts": "The blank only adds HfO₂ to HfO₂, which should shift nothing, yet its vacuum step lies 0.26 ± 0.05 V from that of the stack with no layer, for an unknown cause. So the zero of these shifts is unsure by about that much, and those from the blank were mostly more negative than the measured ones.", "threshold_shift_of_all_cells_V": {"mean": -0.397, "standard_error": 0.07, "cells": 128, "mean_from_the_stack_with_no_layer": -0.133}, "r2SCAN": {"vacuum_step_hafnia_less_silica_eV": -0.225, "slab_gap_eV": 4.238, "highest_filled_state_shares": {"Si": 0.0, "O": 0.89, "Hf": 0.08, "Dy": 0.02, "Gd": 0.02}, "lowest_empty_state_shares": {"Si": 0.25, "O": 0.43, "Hf": 0.05, "Dy": 0.17, "Gd": 0.11}, "threshold_shift_V": -1.303, "largest_force_left_eV_per_angstrom": 0.441, "dopants": {"Dy": {"effective_coordination_number": 5.09, "oxygen_bond_angstrom": 2.263, "share_of_its_oxygens_on_Si": 0.44, "share_of_its_oxygens_on_Hf": 0.5}, "Gd": {"effective_coordination_number": 5.99, "oxygen_bond_angstrom": 2.338, "share_of_its_oxygens_on_Si": 0.54, "share_of_its_oxygens_on_Hf": 0.5}}, "Si_O_Si_bridges": 41, "oxygens_on_one_Si": 14, "O_O_bonds": 0}, "structure_from_the_learned_potentials": {"cell_angstrom": [10.5, 10.5, 29.0], "elements": "Si O O O O O O O O O Si O Si O O Si Si Si O O O O Si O O O O O Si O O Si O O O Si Si O O O O O O O O Si O Si O O Si Si Si O Si Si Si Si O O Si O O Si O O O Si O O Si O O O Hf Hf Hf O O Hf Hf O O O O Hf O O O Hf O O Hf O O O Hf O O Hf Hf Hf O Hf O O O O Hf O Hf O O O Hf Hf O O O O Hf O Hf O Hf O O O O Hf O O O O O O O Hf O O O O Hf Hf Dy Gd O O Dy O O Gd Dy Gd O O O Dy O Gd O O O O", "tags": "10111111100010110000100100100100111111000100100010111111100011001100011121121111111122221112121212122121122122222111212221212212122211211121122211111111111111111111", "positions_angstrom": [[6.279, 4.314, 11.57], [1.604, 3.578, 8.58], [9.048, 1.741, 9.494], [0.576, 2.81, 10.814], [7.476, 5.328, 11.936], [8.365, 9.764, 9.84], [1.195, 9.378, 15.945], [5.604, 4.797, 10.211], [5.398, 9.072, 10.482], [5.848, 6.997, 8.943], [1.526, 3.075, 7.047], [8.261, 9.441, 5.316], [5.576, 1.453, 11.804], [1.726, 1.472, 6.982], [9.645, 6.944, 12.065], [1.999, 6.804, 10.948], [8.939, 3.014, 5.962], [4.393, 4.19, 6.989], [9.164, 0.213, 7.439], [5.529, 4.785, 5.931], [4.883, 1.116, 10.38], [5.599, 0.946, 6.144], [9.341, 0.075, 5.821], [2.101, 7.048, 12.548], [7.541, 5.536, 7.5], [2.897, 3.779, 6.383], [4.367, 2.045, 12.751], [0.413, 10.182, 5.559], [8.28, 0.438, 8.759], [0.341, 5.54, 15.567], [4.138, 5.215, 8.222], [7.196, 8.347, 5.948], [1.264, 5.429, 10.457], [7.458, 8.106, 11.962], [0.527, 0.11, 10.085], [10.174, 1.487, 10.617], [1.548, 9.512, 9.435], [5.059, 4.539, 12.675], [1.435, 9.415, 7.799], [3.192, 10.084, 5.911], [8.231, 4.339, 5.259], [7.779, 2.118, 14.702], [5.116, 2.912, 7.685], [6.744, 0.899, 8.474], [8.287, 6.706, 9.781], [7.1, 5.345, 5.941], [7.702, 2.66, 6.986], [7.386, 6.855, 8.444], [2.957, 9.901, 10.078], [7.171, 6.848, 5.26], [1.625, 3.866, 10.19], [4.744, 5.963, 9.482], [2.102, 0.144, 16.399], [6.604, 2.727, 11.61], [4.504, 10.184, 9.734], [8.242, 6.666, 11.407], [6.018, 8.982, 11.973], [1.708, 10.411, 6.543], [7.702, 8.119, 7.478], [9.097, 1.572, 5.17], [3.68, 3.51, 12.561], [2.876, 4.167, 13.762], [4.488, 10.1, 8.14], [6.295, 1.896, 7.283], [1.177, 8.086, 10.205], [9.699, 0.957, 12.056], [5.653, 8.899, 5.966], [4.717, 10.113, 6.531], [10.487, 3.394, 6.473], [3.009, 3.622, 11.072], [9.66, 4.391, 15.248], [3.567, 6.66, 10.37], [4.644, 5.957, 23.829], [0.561, 7.607, 18.22], [1.957, 7.681, 19.665], [6.083, 9.46, 22.303], [10.252, 2.838, 18.46], [9.28, 1.124, 18.842], [6.584, 0.367, 17.926], [4.858, 9.76, 18.248], [4.334, 6.38, 16.932], [9.32, 7.577, 16.207], [4.159, 1.07, 19.075], [6.252, 5.972, 20.242], [2.202, 5.959, 23.778], [0.833, 2.459, 22.298], [9.895, 9.459, 23.829], [4.968, 0.71, 22.012], [3.328, 9.196, 19.405], [4.67, 2.792, 17.982], [6.11, 9.497, 20.138], [10.217, 7.709, 22.015], [7.051, 0.685, 15.896], [4.969, 7.708, 22.016], [3.633, 10.182, 16.705], [10.218, 4.21, 22.013], [7.58, 0.535, 19.686], [2.202, 2.459, 23.771], [8.322, 5.138, 14.741], [8.749, 4.207, 23.406], [6.086, 2.459, 22.308], [7.2, 4.302, 19.59], [9.895, 5.958, 23.829], [7.104, 7.682, 19.527], [4.174, 4.448, 16.474], [4.968, 4.208, 22.015], [2.244, 0.706, 21.816], [9.033, 0.317, 16.196], [0.834, 5.96, 22.303], [2.203, 9.462, 23.776], [3.496, 4.206, 23.404], [7.454, 2.461, 23.785], [7.496, 4.204, 21.822], [5.504, 2.069, 16.197], [2.386, 4.386, 19.504], [9.968, 6.099, 17.56], [7.496, 0.714, 21.822], [1.209, 2.488, 20.021], [7.495, 7.708, 21.821], [4.644, 9.458, 23.827], [3.496, 0.707, 23.401], [6.587, 2.38, 20.056], [6.083, 5.957, 22.305], [5.775, 6.267, 15.332], [3.498, 7.707, 23.405], [7.453, 9.462, 23.776], [0.894, 4.593, 18.012], [2.246, 4.21, 21.817], [0.976, 9.524, 20.177], [8.748, 7.708, 23.405], [9.897, 2.457, 23.826], [10.217, 0.708, 22.011], [1.166, 5.914, 20.277], [3.032, 6.951, 15.561], [4.644, 2.456, 23.83], [2.658, 2.892, 17.823], [9.117, 3.826, 19.559], [2.283, 0.585, 19.688], [7.454, 5.96, 23.778], [8.482, 9.127, 19.242], [8.285, 6.246, 18.64], [2.246, 7.708, 21.821], [0.833, 9.459, 22.301], [8.749, 0.708, 23.406], [9.914, 1.082, 14.339], [0.687, 7.719, 14.675], [10.003, 9.255, 13.691], [5.152, 8.109, 12.977], [6.54, 3.938, 15.568], [1.346, 0.5, 17.871], [4.306, 4.034, 19.499], [2.066, 3.65, 15.792], [4.009, 6.469, 13.696], [10.006, 9.59, 17.711], [6.467, 4.039, 17.764], [3.136, 6.339, 18.608], [5.645, 7.827, 17.988], [7.531, 7.545, 14.867], [0.008, 3.238, 14.53], [9.653, 9.187, 11.56], [1.758, 1.403, 15.43], [6.68, 9.417, 15.202], [6.246, 0.081, 12.39], [9.291, 3.875, 16.797]]}, "structure_after_r2SCAN": {"cell_angstrom": [10.5, 10.5, 29.0], "elements": "Si O O O O O O O O O Si O Si O O Si Si Si O O O O Si O O O O O Si O O Si O O O Si Si O O O O O O O O Si O Si O O Si Si Si O Si Si Si Si O O Si O O Si O O O Si O O Si O O O Hf Hf Hf O O Hf Hf O O O O Hf O O O Hf O O Hf O O O Hf O O Hf Hf Hf O Hf O O O O Hf O Hf O O O Hf Hf O O O O Hf O Hf O Hf O O O O Hf O O O O O O O Hf O O O O Hf Hf Dy Gd O O Dy O O Gd Dy Gd O O O Dy O Gd O O O O", "tags": "10111111100010110000100100100100111111000100100010111111100011001100011121121111111122221112121212122121122122222111212221212212122211211121122211111111111111111111", "positions_angstrom": [[6.207, 4.266, 11.592], [1.604, 3.578, 8.58], [9.039, 1.755, 9.44], [0.554, 2.798, 10.798], [7.416, 5.272, 11.932], [8.286, 9.74, 9.798], [0.748, 9.255, 15.794], [5.531, 4.82, 10.26], [5.299, 8.99, 10.481], [5.848, 6.997, 8.943], [1.526, 3.075, 7.047], [8.261, 9.441, 5.316], [5.534, 1.386, 11.829], [1.726, 1.472, 6.982], [9.568, 6.871, 12.161], [1.917, 6.81, 10.849], [8.939, 3.014, 5.962], [4.393, 4.19, 6.989], [9.164, 0.213, 7.439], [5.529, 4.785, 5.931], [4.876, 1.058, 10.382], [5.599, 0.946, 6.144], [9.341, 0.075, 5.821], [1.93, 7.105, 12.429], [7.541, 5.536, 7.5], [2.897, 3.779, 6.383], [4.271, 1.971, 12.719], [0.413, 10.182, 5.559], [8.28, 0.438, 8.759], [-0.169, 5.349, 15.371], [4.138, 5.215, 8.222], [7.196, 8.347, 5.948], [1.206, 5.415, 10.402], [7.386, 8.038, 11.883], [0.497, 0.127, 10.037], [10.142, 1.496, 10.58], [1.508, 9.52, 9.419], [4.981, 4.446, 12.71], [1.435, 9.415, 7.799], [3.192, 10.084, 5.911], [8.231, 4.339, 5.259], [7.222, 1.968, 14.383], [5.116, 2.912, 7.685], [6.744, 0.899, 8.474], [8.293, 6.676, 9.787], [7.1, 5.345, 5.941], [7.702, 2.66, 6.986], [7.386, 6.855, 8.444], [2.912, 9.886, 10.072], [7.171, 6.848, 5.26], [1.593, 3.854, 10.176], [4.72, 5.979, 9.481], [1.554, 0.103, 16.162], [6.528, 2.679, 11.58], [4.466, 10.145, 9.735], [8.191, 6.605, 11.424], [5.937, 8.872, 11.957], [1.708, 10.411, 6.543], [7.702, 8.119, 7.478], [9.097, 1.572, 5.17], [3.594, 3.437, 12.504], [2.698, 4.095, 13.63], [4.488, 10.1, 8.14], [6.295, 1.896, 7.283], [1.095, 8.069, 10.099], [9.573, 0.919, 11.948], [5.653, 8.899, 5.966], [4.717, 10.113, 6.531], [10.487, 3.394, 6.473], [3.002, 3.593, 10.991], [9.214, 4.175, 14.911], [3.502, 6.668, 10.325], [4.123, 5.791, 23.49], [0.051, 7.403, 17.948], [1.442, 7.515, 19.379], [5.562, 9.294, 21.964], [9.843, 2.553, 18.101], [8.757, 0.989, 18.663], [6.012, 0.33, 17.674], [4.338, 9.642, 17.944], [3.858, 6.204, 16.792], [8.875, 7.44, 15.973], [3.655, 0.896, 18.87], [5.762, 5.8, 19.911], [1.682, 5.793, 23.439], [0.312, 2.294, 21.958], [9.374, 9.293, 23.49], [4.447, 0.544, 21.672], [2.767, 9.037, 19.002], [4.226, 2.6, 17.769], [5.552, 9.342, 19.822], [9.696, 7.544, 21.676], [6.548, 0.58, 15.663], [4.448, 7.542, 21.677], [3.104, 10.219, 16.458], [9.698, 4.044, 21.674], [7.039, 0.391, 19.394], [1.682, 2.294, 23.432], [7.802, 4.964, 14.752], [8.228, 4.042, 23.067], [5.565, 2.293, 21.969], [6.772, 4.153, 19.268], [9.374, 5.793, 23.49], [6.564, 7.527, 19.229], [3.713, 4.291, 16.306], [4.448, 4.042, 21.676], [1.723, 0.541, 21.477], [8.488, 0.22, 16.001], [0.313, 5.794, 21.964], [1.682, 9.297, 23.437], [2.975, 4.041, 23.065], [6.933, 2.296, 23.446], [6.976, 4.039, 21.483], [4.974, 1.931, 15.927], [1.88, 4.212, 19.225], [9.501, 5.908, 17.337], [6.975, 0.548, 21.483], [0.722, 2.315, 19.743], [6.974, 7.543, 21.482], [4.123, 9.292, 23.488], [2.976, 0.541, 23.062], [6.064, 2.259, 19.742], [5.562, 5.792, 21.966], [5.294, 6.123, 15.229], [2.977, 7.542, 23.066], [6.932, 9.296, 23.437], [0.453, 4.426, 17.706], [1.725, 4.045, 21.478], [0.453, 9.358, 19.846], [8.227, 7.542, 23.066], [9.376, 2.292, 23.487], [9.696, 0.542, 21.672], [0.619, 5.748, 19.954], [2.599, 6.8, 15.407], [4.123, 2.29, 23.491], [2.2, 2.686, 17.576], [8.679, 3.789, 18.994], [1.772, 0.426, 19.392], [6.933, 5.794, 23.439], [7.899, 8.997, 18.953], [7.743, 6.156, 18.278], [1.725, 7.543, 21.482], [0.312, 9.293, 21.962], [8.228, 0.543, 23.067], [9.434, 1.1, 14.19], [0.205, 7.588, 14.493], [9.663, 9.311, 13.591], [5.142, 7.899, 12.947], [5.918, 3.79, 15.271], [0.751, 0.496, 17.614], [3.8, 3.904, 19.188], [1.576, 3.6, 15.609], [3.694, 6.403, 13.606], [9.496, 9.429, 17.484], [6.049, 3.827, 17.463], [2.629, 6.174, 18.399], [5.112, 7.696, 17.719], [6.991, 7.41, 14.799], [-0.484, 3.261, 13.869], [9.589, 9.152, 11.476], [1.155, 1.343, 15.18], [6.116, 9.251, 15.213], [6.14, -0.031, 12.406], [9.147, 3.204, 16.293]]}, "notes_on_the_results": {"known_limit": "Where our DFT code holds a lanthanide's 4f shell in the core, it uses pslibrary's PAW files with an added f projector. That projector was set by agreement with VASP, so a repeat in VASP isn't wholly independent. "}, "run_times": ["melt and quench of 2 cells with the learned potential PET-MAD, 64 runs (164 atoms): 2,118 to 5,476 s each on 4 vCPUs (AMD EPYC, Intel Xeon).", "r²SCAN relaxation in VASP, 128 runs (164 atoms): 1,031 to 5,583 s each on 16 vCPUs (AMD EPYC, Intel Xeon).", "HSE06 single point in VASP, 4 runs (164 atoms): 1,487 to 2,239 s each on 16 vCPUs (AMD EPYC)."]}